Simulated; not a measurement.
{"formula": "C8H8NO9Pr", "space_group": "P-1", "property": "band gap under pressure", "method": {"name": "r²SCAN+rVV10, from cells of slightly less and more volume with the shape and atoms relaxed, at 0 K", "program": "our DFT code", "known_error": "In our tests of r²SCAN on nine mostly stiff crystals without moments, the gap's dE/d ln V was on average 1.0 eV from the measured one and its dE/dP 7 meV per GPa, though a soft crystal's error per GPa can be many times that; none of those tests used our PAW files with 4f in the core."}, "notes": ["Its molecules, chains or layers are only weakly bound to one another, so the modulus, and any slope per GPa, is rough.", "With 4f held in the core, the band edges are those of the other electrons, and the real crystal may have a 4f level between them.", "The remaining notes are on the crystal's structure and ground state.", "Pr is calculated as trivalent, with its 4f electrons held in the core, so their moment and levels are left out. Its PAW file is pslibrary's, regenerated with an added f projector that was set by agreement with VASP.", "Pr's filled 4f level can really lie above the anions' bands, and narrow the gap greatly.", "The gap in r²SCAN+rVV10 is usually too narrow, unless a real 4f level lies inside it."], "caution": "Some of these results are doubtful; see the notes after them.", "values": {"gap_slope_with_pressure_meV_per_GPa": 7.8, "gap_slope_with_log_volume_eV": -0.23, "least_direct_gap_slope_with_log_volume_eV": 0.03, "hydrostatic_bulk_modulus_GPa": 29.5}, "structure": {"cell": {"a": 7.444, "b": 8.434, "c": 9.337, "alpha": 110.63, "beta": 103.9, "gamma": 100.37}, "sites": [["N", "2i", 0.1812, 0.4734, 0.3732], ["H", "2i", 0.0757, 0.3269, 0.9313], ["H", "2i", 0.059, 0.1601, 0.7806], ["H", "2i", 0.0118, 0.1335, 0.5266], ["H", "2i", 0.0983, 1.0941, -0.0007], ["H", "2i", 0.2319, 0.567, 0.334], ["H", "2i", 0.308, 0.1886, 0.0996], ["H", "2i", 0.315, 0.3819, 0.6954], ["H", "2i", 0.4109, 0.6078, 0.5856], ["Pr", "2i", 0.3471, 0.8475, 0.1085], ["C", "2i", 0.0119, 0.341, 0.2731], ["C", "2i", 0.0495, 0.785, 0.6652], ["C", "2i", 0.0616, 0.2308, 0.4833], ["C", "2i", 0.236, 0.9263, 0.7526], ["C", "2i", 0.2301, 0.37, 0.579], ["C", "2i", 0.2858, 0.4915, 0.5205], ["C", "2i", 0.4287, 0.4532, 0.0305], ["C", "2i", 0.4846, 0.905, 0.4952], ["O", "2i", 0.0098, 0.7907, 0.1462], ["O", "2i", 0.0707, 0.6588, 0.8606], ["O", "2i", 0.1988, 0.0932, 0.0871], ["O", "2i", 0.265, 0.0591, 0.7188], ["O", "2i", 0.2963, 0.5189, 0.0586], ["O", "2i", 0.3673, 0.9086, 0.8565], ["O", "2i", 0.3896, 0.7812, 0.358], ["O", "2i", 0.4584, 0.3175, 0.0461], ["O", "2i", 0.4444, 0.1111, 0.3768]], "relaxed_in": "r²SCAN+rVV10", "starting_structure": "a measured one from the Crystallography Open Database"}, "ground_state": {"method": "r²SCAN+rVV10", "program": "our DFT code", "energy_above_hull_meV_per_atom": 119, "band_gap_eV": 2.84, "magnetic_order_without_4f_moments": "none"}, "notes_on_the_results": {"notes": ["With 2% less and more volume (steps of 0.02 in ln V), and the shape and atoms relaxed, the pressure changes by +0.63 and −0.55 GPa, which is a bulk modulus of 29.5 GPa. Each 1% of volume changes a by 0.35%, b by 0.23% and c by 0.48%, and the angles too.", "The r²SCAN+rVV10 gap changes by +7 meV when squeezed and by −2 meV when stretched, so dE/d ln V is −0.23 eV and dE/dP is 7.8 meV per GPa. The two sides differ, so that slope is rough.", "The least direct gap changes by +2 meV when squeezed and by +3 meV when stretched, so its dE/d ln V is 0.03 eV and its dE/dP is −0.9 meV per GPa. The two sides differ, so that slope is rough.", "A slope of under 1 eV in the volume is within the method's error, so even its sign is unsure.", "The remaining notes are on the crystal's structure and ground state.", "The crystal's relaxation moved far from the starting structure."]}, "run_times": {"this_property": ["Our DFT code, r²SCAN+rVV10 relaxation in a fixed cell, 11 runs (54 atoms, 96 k-points): from 29 s (1 step) to 3.8 min (9 steps) on 16 vCPUs, summing to 17 min.", "Our DFT code, r²SCAN+rVV10 single point with band energies, 3 runs (54 atoms, 3×3×3 k-mesh, bands at 81 k-points): 22 to 25 s each on 16 vCPUs (AMD EPYC), summing to 70 s.", "Together these used 4.8 vCPU-hours."]}}